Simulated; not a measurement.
{"fragment": "MoO2(C2H4)F", "formula": "MoC2H4O2F", "face": "Mo(110)", "about": "Part of a network of reactions for the thermal atomic layer deposition of Mo on itself. The slab was cut from the crystal at rev-vdW-DF2's lattice (a = 3.149 Å), and is 6.7 Å thick, with its lowest 50% of atoms held. In rev-vdW-DF2's tests of this slab with Cl, CO and an adatom, a finer k-mesh than the energies' moved an energy of adsorption by up to 0.03 eV (1.5%), a wider cell (where the site was the same) by 0.02 eV (0.8%), and more held layers by 0.02 eV (0.9%), where the percentages are of those energies' mean size. ", "method": "Plane-wave PAW DFT. rev-vdW-DF2 made the structures and vibrations, from starts that learned potentials proposed, and r²SCAN+rVV10, optB88-vdW and RPBE are single points on those structures. optB88-vdW is close kin to rev-vdW-DF2, so their agreement shows little, and RPBE has no dispersion, so it binds large fragments too weakly. A star marks what is adsorbed. Each fragment is alone in its cell on a clean face, where a film that grows is crowded and rough. Energies are electronic, with no zero-point energy unless they say so. The slab is Mo64, with its lowest 32 atoms held, in a cell of 1.12 nm² by 22.5 Å, with a dipole correction. Its k-mesh is 2×2 shifted for structures and 3×3 for energies, which are extrapolated from a Gaussian smearing of 0.2 eV. Each energy had a search for lower electronic states. rev-vdW-DF2's also tested for a magnet, and the other methods have spin only where it found one. Free molecules and solids were relaxed in rev-vdW-DF2 too, in cells and meshes of their own, and each method has one cutoff for them and the slab. Atoms count as bonded within 1.22 times the sum of their covalent radii plus 0.1 Å, and hollows of different stacking aren't told apart. Wavenumbers are with the slab held still, so by the reduced mass the stretch of a bond to one of its atoms is too low, by up to about half where that atom is much the lighter.", "search": "The learned potential PET-MAD relaxed 112 starts, which were made by docking it at random sites. It then tried 96 changes to the lowest. Another learned potential relaxed 144 more starts. DFT relaxed 5 of the proposed structures.", "known_errors": ["Against 9 binding energies of H, O and small molecules on Ru, Rh and Ir, derived from measurements, the mean absolute error was 0.33 eV (29% of the mean size) in rev-vdW-DF2, 0.49 (43%) in r²SCAN+rVV10, 0.33 (29%) in optB88-vdW and 0.29 (25%) in RPBE. In rev-vdW-DF2, all of them were too strong. RPBE's error is mostly that of NH₃ and two alkanes, which it binds too weakly or not at all. In rev-vdW-DF2, 7 differences between them of over 0.2 eV (0.61 on average) were 25% off, and 100% had the right sign. So rev-vdW-DF2 missed our pass mark (0.2 eV and 25%, with differences under 50% off and 85% right in sign). Trends between faces are barely tested. No measured case had a halogen, a precursor or a large ligand, or was on Mo or a compound.", "In all 26 whole reactions that were checked against tabulated enthalpies (of metal halides, carbonyls and RuO₄), all four methods put the way from the gaseous precursor to the film too far uphill, by a mean 1.6 to 1.9 eV a molecule (47% to 57% of the mean size). Their spread doesn't show this error, and how it's shared among the steps is unknown.", "A random 75 early fragments were searched again, about three times as hard and from another seed. In rev-vdW-DF2 that found a state over 0.1 eV lower (3% of a mean formation energy) in 6 of them, by at most 0.8 eV. The larger ones among them had had about 50 to 65 starts on PET-MAD, where later ones have 112."], "first_starts_that_became_something_else_on_PET-MAD": {"MoO(C2H4)F* + O*": 14, "MoO2(C2H4)* + F*": 14, "MoO2(CH2CH)F* + H*": 2, "MoO(C2H4)* + F* + O*": 1, "others": 1}, "formation_energy_eV": {"reaction": "Mo(solid) + 2 CH4(g) + HF(g) + 2 H2O(g) → MoO2(C2H4)F* + 4.5 H2(g)", "rev-vdW-DF2": -2.68, "r²SCAN+rVV10": -2.88, "optB88-vdW": -2.88, "RPBE": -0.66, "range": "2.22 eV, 98% of their mean size (0.20 eV without RPBE)", "signs": "agree"}, "in_rev-vdW-DF2": {"bonded": "Mo to 4 Mo; C to 3 Mo; H to 1 Mo; C to 1 Mo; O to 3 Mo (×2)", "bonds_to_the_slab_Å": {"Mo1–Mo(s)": [2.49, 2.68, 2.9, 2.94], "C2–Mo(s)": [2.35, 2.36, 2.38], "H3–Mo(s)": [2.04], "C5–Mo(s)": [2.23], "O9–Mo(s)": [2.1, 2.13, 2.26], "O10–Mo(s)": [2.13, 2.14, 2.14]}, "own_bonds_Å": {"C2–H3": 1.15, "Mo1–C5": 2.33, "C2–C5": 1.49, "Mo1–H6": 2.01, "C5–H6": 1.15, "Mo1–F8": 1.91, "Mo1–O9": 2.12, "Mo1–O10": 2.13}, "bader_charge_e": -2.37, "bader_charges_e": {"Mo1": 1.25, "C2": -0.44, "C5": -0.32, "F8": -0.64, "O9": -1.13, "O10": -1.11}, "work_function_eV": {"clean": 4.84, "with_it": 4.75}, "d_band_centre_of_the_bonded_atoms_when_clean_eV": -0.21, "largest_move_of_a_slab_atom_Å": 0.22, "wavenumbers_cm-1": "85 115 125 182 198 245 298 321 324 340 350 376 389 432 449 457 585 624 699 950 995 1114 1125 1223 1297 1324 2391 2449 2627 3020", "poses_and_their_eV_above_it_on_the_structures_mesh": [["Mo to 4 Mo; C to 3 Mo; H to 1 Mo; C to 1 Mo; O to 3 Mo (×2)", 0.0], ["Mo to 4 Mo; C to 1 Mo; C to 3 Mo; H to 1 Mo (×2); O to 3 Mo (×2)", 0.11], ["Mo to 4 Mo; C to 1 Mo; C to 3 Mo; H to 1 Mo; O to 2 Mo; O to 3 Mo", 0.36], ["Mo to 4 Mo; C to 1 Mo; C to 3 Mo; H to 1 Mo (×2); O to 3 Mo; O to 2 Mo", 0.48], ["Mo to 3 Mo; C to 1 Mo; C to 3 Mo; H to 1 Mo (×2); O to 3 Mo (×2)", 0.5]], "structure_Å": "Mo1 0.00 0.00 1.99; C2 -1.43 3.18 1.75; H3 -0.47 3.77 2.01; H4 -2.29 3.80 2.14; C5 -1.39 1.83 2.38; H6 -0.41 1.72 2.96; H7 -2.22 1.58 3.06; F8 -1.01 -0.59 3.51; O9 1.99 0.46 1.44; O10 0.37 -2.01 1.41; Mo(s) -0.97 -1.12 -0.01; Mo(s) -1.78 1.44 0.22; Mo(s) 1.92 -1.24 0.16; Mo(s) 0.91 1.49 -0.04; Mo(s) -2.78 4.06 0.03; Mo(s) 0.03 3.94 0.04; Mo(s) 3.60 1.32 0.11; Mo(s) 0.06 -3.69 0.11"}, "run_times": ["a search for a fragment's poses with the learned potential PET-MAD (74 atoms): 861 s on 16 vCPUs (Intel Xeon).", "relaxations with a learned potential, and not DFT (74 atoms): 10 s on one shared H100.", "rev-vdW-DF2 relaxation of a slab, 6 runs (64 to 74 atoms): 29 to 438 s each on 16 vCPUs (AMD EPYC, Intel Xeon).", "rev-vdW-DF2 single point on a slab, with a search for lower electronic states, 3 runs (64 to 74 atoms): 19 to 256 s each on 16 vCPUs (AMD EPYC).", "r²SCAN+rVV10 single point on a slab, with a search for lower electronic states, 2 runs (64 to 74 atoms): 123 to 148 s each on 16 vCPUs (AMD EPYC).", "optB88-vdW single point on a slab, with a search for lower electronic states, 2 runs (64 to 74 atoms): 37 to 175 s each on 16 vCPUs (AMD EPYC, Intel Xeon).", "RPBE single point on a slab, with a search for lower electronic states, 2 runs (64 to 74 atoms): 32 to 69 s each on 16 vCPUs (AMD EPYC, Intel Xeon).", "rev-vdW-DF2 force constants of an adsorbate by finite differences in the DFT code, 2 runs (74 atoms): 399 to 410 s each on 16 vCPUs (AMD EPYC)."]}